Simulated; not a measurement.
{"formula": "WMo2O6", "space_group": "P4_2/mnm", "property": "refractive index and optical absorption", "method": {"name": "r²SCAN+U by independent particles, moved to HSE06's gap, without excitons, local fields, phonons or spin–orbit coupling", "program": "dft", "known_error": "We have no test on magnets, and in our tests on 54 other crystals with direct gaps over 1.2 eV, it missed the refractive index measured below the gap by 3% on average."}, "notes": ["In a magnet one shift for all transitions is crude, and those within an ion's own shell, which colour many such crystals, are missing. If p, d or f levels of W form a band edge, spin–orbit coupling mixes them, which can brighten a weak or forbidden transition, though not one that parity forbids.", "Spin–orbit coupling, which is left out, may change the gap and this spectrum.", "The onsets share the error of HSE06's gap. In our one test on a magnet of a 4d or 5d metal HSE06's gap was about 2 eV wider than the measured one, and in 44 magnetic insulators of 3d metals it missed by 0.7 eV on average.", "Coordinates of k are in the reciprocal axes of the conventional cell.", "The remaining notes are on the crystal's structure and ground state.", "The gap in r²SCAN+U may be too narrow, but a U on Mo or W can also open a gap in a crystal that is really a metal.", "r²SCAN+U can choose the wrong magnetic order, or give one to a crystal that really has none."], "caution": "Some of these results are doubtful; see the notes after them.", "values": {"refractive_index_at_long_wavelengths": 2.67, "electronic_permittivity": 7.14, "refractive_index_at_589_nm": 3.45, "refractive_index_at_589_nm_by_polarisation": {"across c": 3.4, "along c": 3.57}, "birefringence_at_long_wavelengths": 0.045, "birefringence_at_589_nm": 0.166, "abbe_number": null, "onset_of_direct_absorption_at_1_per_μm_eV": 1.75, "onset_above_band_gap_eV": 0.47, "onset_of_direct_absorption_at_10_per_μm_eV": 2.02, "direct_absorption_at_589_nm_per_μm": 21, "efficiency_of_an_ideal_solar_cell_0.5_μm_thick_by_direct_absorption_percent": 19.5}, "structure": {"cell": {"a": 4.776, "c": 9.368}, "sites": [["W", "2a", 0, 0, 0], ["Mo", "4e", 0, 0, 0.3359], ["O", "4f", 0.2873, 0.2873, 0], ["O", "8j", 0.3106, 0.3106, 0.3477]], "relaxed_in": "r²SCAN+U (U = 3 eV on W and 2.7 eV on Mo)", "starting_structure": "a calculated one from the Alexandria database"}, "ground_state": {"method": "r²SCAN+U", "program": "dft", "energy_above_hull_meV_per_atom": 0, "magnetic_order": "antiferromagnetic"}, "notes_on_the_results": {"notes": ["Every transition is moved down by 0.20 eV, which makes the least direct gap 1.55 eV, as in HSE06. The band gap in HSE06 is 1.28 eV, and without phonons nothing is absorbed between the two.", "The transition across r²SCAN+U's least direct gap, at a point near k = (0.25, 0.25, 0), is forbidden or nearly so: its Kane energy 2|p|²/m is under 0.01 eV. The first transition at that point whose mean Kane energy is 1 eV or more lies 2.96 eV higher.", "Up to 9 eV, the mean ε₂, smoothed, has peaks of 7.4 at 2.4 eV, 8.7 at 4.9 eV and 6.2 at 8.7 eV.", "Light of 589 nm lies above the direct gap, so the index there is the real part of a complex one, which we haven't tested and which can change fast with the wavelength. The mean index doesn't rise from 656 nm to 486, where it is 3.41 and 2.58, so it has no Abbe number.", "Sunlight (AM1.5G) offers 36.3 mA/cm² above the band gap of 1.28 eV, of which a film 500 nm thick on a mirror, with no reflection at its front, absorbs 21.8 by direct transitions. With only the radiative loss of a perfect absorber with that gap, a film's efficiency would be 19.5%.", "HSE06 can hold up moments and open a false gap in a compound of a 4d or 5d metal that is really a metal, as many ruthenates and molybdates are.", "The remaining notes are on the crystal's structure and ground state.", "A U works against bonds between atoms of Mo or W, and favours moments in their place: in our tests with r²SCAN, it removed the pairs of MoO₂'s measured structure, and took the real La₂Mo₂O₇ from 9 to 67 meV per atom above the hull. Here such atoms have moments and lie near enough to bond, so those moments, the structure and any gap may be false, and the crystal may seem more stable than it is."]}, "run_times": {"this_property": ["HSE06 single point with band energies (18 atoms, 75 k-points, bands at 6 k-points, spin-polarised): 75 s on 16 vCPUs (AMD EPYC).", "PBEsol+U single point (18 atoms, 18 k-points, spin-polarised): 9 s on 4 vCPUs (AMD EPYC).", "HSE06 single point (18 atoms, 75 k-points, spin-polarised): 80 s on 16 vCPUs (AMD EPYC).", "r²SCAN+U single point with independent-particle optics, 2 runs (18 atoms, 192 k-points, spin-polarised): 86 s (1 k-point for the optics, 55 empty bands) and 24 min (79 empty bands) on 4 vCPUs (AMD EPYC).", "Together these used 2.4 vCPU-hours."]}}